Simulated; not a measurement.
{"series": "A film of polar (Pca2₁) Hf₀.₅Zr₀.₅O₂ (001), at the polar bulk's lattice, between Mo(110) electrodes", "what_changes": "the film's thickness", "about": "These values are gathered from the members' own records, and the series may have further members that aren't given here. A pair of members is compared in the methods that have both. The methods disagree on it if two put it in opposite orders, each by more than any stated margin, and it's otherwise too close to tell if one is within that margin. Signs are counted likewise. A percentage is null where the mean size is within the margin. Agreement between methods doesn't show that they're right.", "quantities": [{"quantity": "the upward polarisation in the film's middle, as a share of the bulk's at the same strain, after relaxing from the upward state", "methods_and_checks": ["Each is a shorted, periodic stack at 0 K, relaxed in r²SCAN+rVV10 in VASP from one domain, with interfaces that the learned potential PET-MAD proposed. The other methods are single points on that structure. The electrodes are strained onto the film, by amounts and in cells that can differ between members. An alloy is one ordered arrangement. A stack with an electrode of pure Fe, Co or Ni has collinear spin, and any other has no spin, even if it's magnetic. The barriers' changes on switching also miss our mark. Eight are a mean of 0.7 eV (130%) from measured ones, which is worse than guessing no change. SrRuO₃'s screening length on BaTiO₃ is 2.1 and 3.4 times two measured ones. An electrode twice as thick moved two stacks' changes by 0.05 eV (14 and 10%). Faces of nearly the same energy can have very different barriers, and the search can miss a lower one. Between HfO₂, Hf₀.₅Zr₀.₅O₂ and ZrO₂ on one electrode, beyond the usual shift between those films, 30% of the barriers differed by over 0.25 eV (14% of their mean), and the worst by 2.5 eV, which can reverse the change on switching. So such a difference may come from the face that was found, and not from the film or electrode."], "members": [{"member": "4 cation planes", "note": "The film is reconstructed at the face that the polarisation points towards, which can move a barrier by several tenths of an eV. It has doubts on its thinness.", "r²SCAN+rVV10": 0.96}, {"member": "6 cation planes", "note": "The film is reconstructed at the face that the polarisation points towards, which can move a barrier by several tenths of an eV. It has doubts on its thinness.", "r²SCAN+rVV10": 0.96}, {"member": "8 cation planes", "note": "The film is reconstructed at the face that the polarisation points towards, which can move a barrier by several tenths of an eV.", "r²SCAN+rVV10": 0.98}, {"member": "10 cation planes", "note": "The film is reconstructed at the face that the polarisation points towards, which can move a barrier by several tenths of an eV.", "r²SCAN+rVV10": 0.98}]}, {"quantity": "the electron barrier at the top electrode, with the polarisation pointing towards it, with HSE06's band edges, in eV", "methods_and_checks": ["Each is a shorted, periodic stack at 0 K, relaxed in r²SCAN+rVV10 in VASP from one domain, with interfaces that the learned potential PET-MAD proposed. The other methods are single points on that structure. The electrodes are strained onto the film, by amounts and in cells that can differ between members. An alloy is one ordered arrangement. A stack with an electrode of pure Fe, Co or Ni has collinear spin, and any other has no spin, even if it's magnetic. A barrier is the distance from the Fermi level to the film's band edge, extrapolated to its outermost cations along the straight line of the electrostatic potential at its middle's atoms, whose slope is the field. In a polar (001) fluorite that line is fitted with a tail from each face, which falls to 31% a plane, so its field is the one that the middle would have without the faces' distortions. The values with HSE06's edges are r²SCAN+rVV10's, moved by HSE06's shift of the edge in the film's bulk, so for one bulk their changes are r²SCAN+rVV10's own. These ideal interfaces miss our marks against measured ones, which are rough, oxidised and full of defects. Our 52 barriers with HSE06's edges are a mean of 0.6 eV (28%) off, counting three that we couldn't calculate as wholly wrong, and their changes between electrodes 0.47 eV (94%), with 71% of signs right. In GaN the Fermi level always came out too near the valence band, by up to 1.2 eV. In our own tests, HSE06 in the whole stack differed from its edges alone by a mean of 0.15 eV, and by up to 0.7 (25%). An electrode twice as thick moved two stacks' barriers by up to 0.07 eV (3%), and Quantum ESPRESSO matched VASP's PBEsol barriers to a mean of 0.01 eV (under 1%). Faces of nearly the same energy can have very different barriers, and the search can miss a lower one. Between HfO₂, Hf₀.₅Zr₀.₅O₂ and ZrO₂ on one electrode, beyond the usual shift between those films, 30% of the barriers differed by over 0.25 eV (14% of their mean), and the worst by 2.5 eV, which can reverse the change on switching. So such a difference may come from the face that was found, and not from the film or electrode."], "members": [{"member": "8 cation planes", "note": "The film is reconstructed at the face that the polarisation points towards, which can move a barrier by several tenths of an eV.", "HSE06's edges on r²SCAN+rVV10's line-up": 1.92}, {"member": "10 cation planes", "note": "The film is reconstructed at the face that the polarisation points towards, which can move a barrier by several tenths of an eV.", "HSE06's edges on r²SCAN+rVV10's line-up": 1.92}]}, {"quantity": "the electron barrier at the top electrode, with the polarisation pointing towards it, in eV", "methods_and_checks": ["Each is a shorted, periodic stack at 0 K, relaxed in r²SCAN+rVV10 in VASP from one domain, with interfaces that the learned potential PET-MAD proposed. The other methods are single points on that structure. The electrodes are strained onto the film, by amounts and in cells that can differ between members. An alloy is one ordered arrangement. A stack with an electrode of pure Fe, Co or Ni has collinear spin, and any other has no spin, even if it's magnetic. A barrier is the distance from the Fermi level to the film's band edge, extrapolated to its outermost cations along the straight line of the electrostatic potential at its middle's atoms, whose slope is the field. In a polar (001) fluorite that line is fitted with a tail from each face, which falls to 31% a plane, so its field is the one that the middle would have without the faces' distortions. These ideal interfaces miss our marks against measured ones, which are rough, oxidised and full of defects. Our 52 barriers with HSE06's edges are a mean of 0.6 eV (28%) off, counting three that we couldn't calculate as wholly wrong, and their changes between electrodes 0.47 eV (94%), with 71% of signs right. In GaN the Fermi level always came out too near the valence band, by up to 1.2 eV. In our own tests, HSE06 in the whole stack differed from its edges alone by a mean of 0.15 eV, and by up to 0.7 (25%). An electrode twice as thick moved two stacks' barriers by up to 0.07 eV (3%), and Quantum ESPRESSO matched VASP's PBEsol barriers to a mean of 0.01 eV (under 1%). Faces of nearly the same energy can have very different barriers, and the search can miss a lower one. Between HfO₂, Hf₀.₅Zr₀.₅O₂ and ZrO₂ on one electrode, beyond the usual shift between those films, 30% of the barriers differed by over 0.25 eV (14% of their mean), and the worst by 2.5 eV, which can reverse the change on switching. So such a difference may come from the face that was found, and not from the film or electrode."], "members": [{"member": "8 cation planes", "note": "The film is reconstructed at the face that the polarisation points towards, which can move a barrier by several tenths of an eV.", "r²SCAN+rVV10": 1.49, "PBEsol": 1.26, "LDA": 1.2, "RPBE": 1.33, "TASK": 1.8}, {"member": "10 cation planes", "note": "The film is reconstructed at the face that the polarisation points towards, which can move a barrier by several tenths of an eV.", "r²SCAN+rVV10": 1.49, "PBEsol": 1.26, "LDA": 1.21, "RPBE": 1.32, "TASK": 1.81}], "agreement": {"margin": 0.05, "all methods": {"on_each_member's_sign": {"agree": 2, "disagree": 0}, "on_each_pair's_order": {"agree": 0, "disagree": 0, "too_close_to_tell": 1}}, "PBEsol against r²SCAN+rVV10": {"on_each_member's_sign": {"agree": 2, "disagree": 0}, "on_each_pair's_order": {"agree": 0, "disagree": 0, "too_close_to_tell": 1}, "mean_difference": -0.23, "mean_absolute_difference_as_percent_of_the_mean_size": 15.4, "mean_absolute_difference_in_changes_between_members_as_percent_of_their_mean_size": null}, "LDA against r²SCAN+rVV10": {"on_each_member's_sign": {"agree": 2, "disagree": 0}, "on_each_pair's_order": {"agree": 0, "disagree": 0, "too_close_to_tell": 1}, "mean_difference": -0.285, "mean_absolute_difference_as_percent_of_the_mean_size": 19.1, "mean_absolute_difference_in_changes_between_members_as_percent_of_their_mean_size": null}, "RPBE against r²SCAN+rVV10": {"on_each_member's_sign": {"agree": 2, "disagree": 0}, "on_each_pair's_order": {"agree": 0, "disagree": 0, "too_close_to_tell": 1}, "mean_difference": -0.165, "mean_absolute_difference_as_percent_of_the_mean_size": 11.1, "mean_absolute_difference_in_changes_between_members_as_percent_of_their_mean_size": null}, "TASK against r²SCAN+rVV10": {"on_each_member's_sign": {"agree": 2, "disagree": 0}, "on_each_pair's_order": {"agree": 0, "disagree": 0, "too_close_to_tell": 1}, "mean_difference": 0.315, "mean_absolute_difference_as_percent_of_the_mean_size": 21.1, "mean_absolute_difference_in_changes_between_members_as_percent_of_their_mean_size": null}}}, {"quantity": "the electron barrier at the top electrode, with the polarisation pointing away from it, with HSE06's band edges, in eV", "methods_and_checks": ["Each is a shorted, periodic stack at 0 K, relaxed in r²SCAN+rVV10 in VASP from one domain, with interfaces that the learned potential PET-MAD proposed. The other methods are single points on that structure. The electrodes are strained onto the film, by amounts and in cells that can differ between members. An alloy is one ordered arrangement. A stack with an electrode of pure Fe, Co or Ni has collinear spin, and any other has no spin, even if it's magnetic. A barrier is the distance from the Fermi level to the film's band edge, extrapolated to its outermost cations along the straight line of the electrostatic potential at its middle's atoms, whose slope is the field. In a polar (001) fluorite that line is fitted with a tail from each face, which falls to 31% a plane, so its field is the one that the middle would have without the faces' distortions. The values with HSE06's edges are r²SCAN+rVV10's, moved by HSE06's shift of the edge in the film's bulk, so for one bulk their changes are r²SCAN+rVV10's own. These ideal interfaces miss our marks against measured ones, which are rough, oxidised and full of defects. Our 52 barriers with HSE06's edges are a mean of 0.6 eV (28%) off, counting three that we couldn't calculate as wholly wrong, and their changes between electrodes 0.47 eV (94%), with 71% of signs right. In GaN the Fermi level always came out too near the valence band, by up to 1.2 eV. In our own tests, HSE06 in the whole stack differed from its edges alone by a mean of 0.15 eV, and by up to 0.7 (25%). An electrode twice as thick moved two stacks' barriers by up to 0.07 eV (3%), and Quantum ESPRESSO matched VASP's PBEsol barriers to a mean of 0.01 eV (under 1%). Faces of nearly the same energy can have very different barriers, and the search can miss a lower one. Between HfO₂, Hf₀.₅Zr₀.₅O₂ and ZrO₂ on one electrode, beyond the usual shift between those films, 30% of the barriers differed by over 0.25 eV (14% of their mean), and the worst by 2.5 eV, which can reverse the change on switching. So such a difference may come from the face that was found, and not from the film or electrode."], "members": [{"member": "8 cation planes", "note": "The film is reconstructed at the face that the polarisation points towards, which can move a barrier by several tenths of an eV.", "HSE06's edges on r²SCAN+rVV10's line-up": 1.99}, {"member": "10 cation planes", "note": "The film is reconstructed at the face that the polarisation points towards, which can move a barrier by several tenths of an eV.", "HSE06's edges on r²SCAN+rVV10's line-up": 2.04}]}, {"quantity": "the electron barrier at the top electrode, with the polarisation pointing away from it, in eV", "methods_and_checks": ["Each is a shorted, periodic stack at 0 K, relaxed in r²SCAN+rVV10 in VASP from one domain, with interfaces that the learned potential PET-MAD proposed. The other methods are single points on that structure. The electrodes are strained onto the film, by amounts and in cells that can differ between members. An alloy is one ordered arrangement. A stack with an electrode of pure Fe, Co or Ni has collinear spin, and any other has no spin, even if it's magnetic. A barrier is the distance from the Fermi level to the film's band edge, extrapolated to its outermost cations along the straight line of the electrostatic potential at its middle's atoms, whose slope is the field. In a polar (001) fluorite that line is fitted with a tail from each face, which falls to 31% a plane, so its field is the one that the middle would have without the faces' distortions. These ideal interfaces miss our marks against measured ones, which are rough, oxidised and full of defects. Our 52 barriers with HSE06's edges are a mean of 0.6 eV (28%) off, counting three that we couldn't calculate as wholly wrong, and their changes between electrodes 0.47 eV (94%), with 71% of signs right. In GaN the Fermi level always came out too near the valence band, by up to 1.2 eV. In our own tests, HSE06 in the whole stack differed from its edges alone by a mean of 0.15 eV, and by up to 0.7 (25%). An electrode twice as thick moved two stacks' barriers by up to 0.07 eV (3%), and Quantum ESPRESSO matched VASP's PBEsol barriers to a mean of 0.01 eV (under 1%). Faces of nearly the same energy can have very different barriers, and the search can miss a lower one. Between HfO₂, Hf₀.₅Zr₀.₅O₂ and ZrO₂ on one electrode, beyond the usual shift between those films, 30% of the barriers differed by over 0.25 eV (14% of their mean), and the worst by 2.5 eV, which can reverse the change on switching. So such a difference may come from the face that was found, and not from the film or electrode."], "members": [{"member": "8 cation planes", "note": "The film is reconstructed at the face that the polarisation points towards, which can move a barrier by several tenths of an eV.", "r²SCAN+rVV10": 1.57, "PBEsol": 1.33, "LDA": 1.27, "RPBE": 1.39, "TASK": 1.89}, {"member": "10 cation planes", "note": "The film is reconstructed at the face that the polarisation points towards, which can move a barrier by several tenths of an eV.", "r²SCAN+rVV10": 1.61, "PBEsol": 1.37, "LDA": 1.32, "RPBE": 1.43, "TASK": 1.93}], "agreement": {"margin": 0.05, "all methods": {"on_each_member's_sign": {"agree": 2, "disagree": 0}, "on_each_pair's_order": {"agree": 0, "disagree": 0, "too_close_to_tell": 1}}, "PBEsol against r²SCAN+rVV10": {"on_each_member's_sign": {"agree": 2, "disagree": 0}, "on_each_pair's_order": {"agree": 0, "disagree": 0, "too_close_to_tell": 1}, "mean_difference": -0.24, "mean_absolute_difference_as_percent_of_the_mean_size": 15.1, "mean_absolute_difference_in_changes_between_members_as_percent_of_their_mean_size": null}, "LDA against r²SCAN+rVV10": {"on_each_member's_sign": {"agree": 2, "disagree": 0}, "on_each_pair's_order": {"agree": 0, "disagree": 0, "too_close_to_tell": 1}, "mean_difference": -0.295, "mean_absolute_difference_as_percent_of_the_mean_size": 18.6, "mean_absolute_difference_in_changes_between_members_as_percent_of_their_mean_size": null}, "RPBE against r²SCAN+rVV10": {"on_each_member's_sign": {"agree": 2, "disagree": 0}, "on_each_pair's_order": {"agree": 0, "disagree": 0, "too_close_to_tell": 1}, "mean_difference": -0.18, "mean_absolute_difference_as_percent_of_the_mean_size": 11.3, "mean_absolute_difference_in_changes_between_members_as_percent_of_their_mean_size": null}, "TASK against r²SCAN+rVV10": {"on_each_member's_sign": {"agree": 2, "disagree": 0}, "on_each_pair's_order": {"agree": 0, "disagree": 0, "too_close_to_tell": 1}, "mean_difference": 0.32, "mean_absolute_difference_as_percent_of_the_mean_size": 20.1, "mean_absolute_difference_in_changes_between_members_as_percent_of_their_mean_size": null}}}, {"quantity": "the top electrode's electron barrier with the polarisation pointing away from it, less that with it pointing towards it, in eV", "methods_and_checks": ["Each is a shorted, periodic stack at 0 K, relaxed in r²SCAN+rVV10 in VASP from one domain, with interfaces that the learned potential PET-MAD proposed. The other methods are single points on that structure. The electrodes are strained onto the film, by amounts and in cells that can differ between members. An alloy is one ordered arrangement. A stack with an electrode of pure Fe, Co or Ni has collinear spin, and any other has no spin, even if it's magnetic. A barrier is the distance from the Fermi level to the film's band edge, extrapolated to its outermost cations along the straight line of the electrostatic potential at its middle's atoms, whose slope is the field. In a polar (001) fluorite that line is fitted with a tail from each face, which falls to 31% a plane, so its field is the one that the middle would have without the faces' distortions. A cubic electrode on a perovskite starts from one registry in both polarities, and otherwise each polarity has its own lowest interfaces. A change in their bonding can outweigh the imperfect screening, and reverse the sign. The barriers' changes on switching also miss our mark. Eight are a mean of 0.7 eV (130%) from measured ones, which is worse than guessing no change. SrRuO₃'s screening length on BaTiO₃ is 2.1 and 3.4 times two measured ones. An electrode twice as thick moved two stacks' changes by 0.05 eV (14 and 10%). Faces of nearly the same energy can have very different barriers, and the search can miss a lower one. Between HfO₂, Hf₀.₅Zr₀.₅O₂ and ZrO₂ on one electrode, beyond the usual shift between those films, 30% of the barriers differed by over 0.25 eV (14% of their mean), and the worst by 2.5 eV, which can reverse the change on switching. So such a difference may come from the face that was found, and not from the film or electrode."], "members": [{"member": "8 cation planes", "note": "The film is reconstructed at the face that the polarisation points towards, which can move a barrier by several tenths of an eV.", "r²SCAN+rVV10": 0.08, "PBEsol": 0.07, "LDA": 0.07, "RPBE": 0.06, "TASK": 0.08}, {"member": "10 cation planes", "note": "The film is reconstructed at the face that the polarisation points towards, which can move a barrier by several tenths of an eV.", "r²SCAN+rVV10": 0.12, "PBEsol": 0.11, "LDA": 0.11, "RPBE": 0.11, "TASK": 0.12}], "agreement": {"margin": 0.05, "all methods": {"on_each_member's_sign": {"agree": 2, "disagree": 0}, "on_each_pair's_order": {"agree": 0, "disagree": 0, "too_close_to_tell": 1}}, "PBEsol against r²SCAN+rVV10": {"on_each_member's_sign": {"agree": 2, "disagree": 0}, "on_each_pair's_order": {"agree": 0, "disagree": 0, "too_close_to_tell": 1}, "mean_difference": -0.01, "mean_absolute_difference_as_percent_of_the_mean_size": 10.0, "mean_absolute_difference_in_changes_between_members_as_percent_of_their_mean_size": null}, "LDA against r²SCAN+rVV10": {"on_each_member's_sign": {"agree": 2, "disagree": 0}, "on_each_pair's_order": {"agree": 0, "disagree": 0, "too_close_to_tell": 1}, "mean_difference": -0.01, "mean_absolute_difference_as_percent_of_the_mean_size": 10.0, "mean_absolute_difference_in_changes_between_members_as_percent_of_their_mean_size": null}, "RPBE against r²SCAN+rVV10": {"on_each_member's_sign": {"agree": 2, "disagree": 0}, "on_each_pair's_order": {"agree": 0, "disagree": 0, "too_close_to_tell": 1}, "mean_difference": -0.015, "mean_absolute_difference_as_percent_of_the_mean_size": 15.0, "mean_absolute_difference_in_changes_between_members_as_percent_of_their_mean_size": null}, "TASK against r²SCAN+rVV10": {"on_each_member's_sign": {"agree": 2, "disagree": 0}, "on_each_pair's_order": {"agree": 0, "disagree": 0, "too_close_to_tell": 1}, "mean_difference": 0.0, "mean_absolute_difference_as_percent_of_the_mean_size": 0.0, "mean_absolute_difference_in_changes_between_members_as_percent_of_their_mean_size": null}}}, {"quantity": "the top electrode's effective screening length, in Å", "methods_and_checks": ["Each is a shorted, periodic stack at 0 K, relaxed in r²SCAN+rVV10 in VASP from one domain, with interfaces that the learned potential PET-MAD proposed. The other methods are single points on that structure. The electrodes are strained onto the film, by amounts and in cells that can differ between members. An alloy is one ordered arrangement. A stack with an electrode of pure Fe, Co or Ni has collinear spin, and any other has no spin, even if it's magnetic. A barrier is the distance from the Fermi level to the film's band edge, extrapolated to its outermost cations along the straight line of the electrostatic potential at its middle's atoms, whose slope is the field. In a polar (001) fluorite that line is fitted with a tail from each face, which falls to 31% a plane, so its field is the one that the middle would have without the faces' distortions. The effective screening length is ε₀ times the barrier's change on switching, over the displacement field's. A cubic electrode on a perovskite starts from one registry in both polarities, and otherwise each polarity has its own lowest interfaces. A change in their bonding can outweigh the imperfect screening, and reverse the sign. The barriers' changes on switching also miss our mark. Eight are a mean of 0.7 eV (130%) from measured ones, which is worse than guessing no change. SrRuO₃'s screening length on BaTiO₃ is 2.1 and 3.4 times two measured ones. An electrode twice as thick moved two stacks' changes by 0.05 eV (14 and 10%). Faces of nearly the same energy can have very different barriers, and the search can miss a lower one. Between HfO₂, Hf₀.₅Zr₀.₅O₂ and ZrO₂ on one electrode, beyond the usual shift between those films, 30% of the barriers differed by over 0.25 eV (14% of their mean), and the worst by 2.5 eV, which can reverse the change on switching. So such a difference may come from the face that was found, and not from the film or electrode."], "members": [{"member": "8 cation planes", "note": "The film is reconstructed at the face that the polarisation points towards, which can move a barrier by several tenths of an eV.", "r²SCAN+rVV10": 0.007}, {"member": "10 cation planes", "note": "The film is reconstructed at the face that the polarisation points towards, which can move a barrier by several tenths of an eV.", "r²SCAN+rVV10": 0.01}]}, {"quantity": "the field along the polarisation, in MV/cm", "methods_and_checks": ["Each is a shorted, periodic stack at 0 K, relaxed in r²SCAN+rVV10 in VASP from one domain, with interfaces that the learned potential PET-MAD proposed. The other methods are single points on that structure. The electrodes are strained onto the film, by amounts and in cells that can differ between members. An alloy is one ordered arrangement. A stack with an electrode of pure Fe, Co or Ni has collinear spin, and any other has no spin, even if it's magnetic. A barrier is the distance from the Fermi level to the film's band edge, extrapolated to its outermost cations along the straight line of the electrostatic potential at its middle's atoms, whose slope is the field. In a polar (001) fluorite that line is fitted with a tail from each face, which falls to 31% a plane, so its field is the one that the middle would have without the faces' distortions. A cubic electrode on a perovskite starts from one registry in both polarities, and otherwise each polarity has its own lowest interfaces. A change in their bonding can outweigh the imperfect screening, and reverse the sign. The barriers' changes on switching also miss our mark. Eight are a mean of 0.7 eV (130%) from measured ones, which is worse than guessing no change. SrRuO₃'s screening length on BaTiO₃ is 2.1 and 3.4 times two measured ones. An electrode twice as thick moved two stacks' changes by 0.05 eV (14 and 10%). Faces of nearly the same energy can have very different barriers, and the search can miss a lower one. Between HfO₂, Hf₀.₅Zr₀.₅O₂ and ZrO₂ on one electrode, beyond the usual shift between those films, 30% of the barriers differed by over 0.25 eV (14% of their mean), and the worst by 2.5 eV, which can reverse the change on switching. So such a difference may come from the face that was found, and not from the film or electrode."], "members": [{"member": "8 cation planes", "note": "The film is reconstructed at the face that the polarisation points towards, which can move a barrier by several tenths of an eV.", "r²SCAN+rVV10": -0.45, "PBEsol": -0.38, "LDA": -0.38, "RPBE": -0.37, "TASK": -0.48}, {"member": "10 cation planes", "note": "The film is reconstructed at the face that the polarisation points towards, which can move a barrier by several tenths of an eV.", "r²SCAN+rVV10": -0.53, "PBEsol": -0.48, "LDA": -0.48, "RPBE": -0.47, "TASK": -0.53}], "agreement": {"margin": 0.3, "all methods": {"on_each_member's_sign": {"agree": 2, "disagree": 0}, "on_each_pair's_order": {"agree": 0, "disagree": 0, "too_close_to_tell": 1}}, "PBEsol against r²SCAN+rVV10": {"on_each_member's_sign": {"agree": 2, "disagree": 0}, "on_each_pair's_order": {"agree": 0, "disagree": 0, "too_close_to_tell": 1}, "mean_difference": 0.06, "mean_absolute_difference_as_percent_of_the_mean_size": 12.2, "mean_absolute_difference_in_changes_between_members_as_percent_of_their_mean_size": null}, "LDA against r²SCAN+rVV10": {"on_each_member's_sign": {"agree": 2, "disagree": 0}, "on_each_pair's_order": {"agree": 0, "disagree": 0, "too_close_to_tell": 1}, "mean_difference": 0.06, "mean_absolute_difference_as_percent_of_the_mean_size": 12.2, "mean_absolute_difference_in_changes_between_members_as_percent_of_their_mean_size": null}, "RPBE against r²SCAN+rVV10": {"on_each_member's_sign": {"agree": 2, "disagree": 0}, "on_each_pair's_order": {"agree": 0, "disagree": 0, "too_close_to_tell": 1}, "mean_difference": 0.07, "mean_absolute_difference_as_percent_of_the_mean_size": 14.3, "mean_absolute_difference_in_changes_between_members_as_percent_of_their_mean_size": null}, "TASK against r²SCAN+rVV10": {"on_each_member's_sign": {"agree": 2, "disagree": 0}, "on_each_pair's_order": {"agree": 0, "disagree": 0, "too_close_to_tell": 1}, "mean_difference": -0.015, "mean_absolute_difference_as_percent_of_the_mean_size": 3.1, "mean_absolute_difference_in_changes_between_members_as_percent_of_their_mean_size": null}}}]}